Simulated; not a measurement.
{"formula": "Ac3RuO6(BO3)", "space_group": "P6_3", "property": "Mössbauer parameters", "of": {"nucleus": "99Ru"}, "method": {"name": "r²SCAN", "program": "dft", "known_error": "In our tests its isomer shifts missed 11 measured ones by 0.06 mm/s on average, of a range of 1.9."}, "notes": ["The parameters are for atoms at rest. Velocities are for the γ ray of 89.4 keV. The coupling is eQVzz, for the excited level's tabulated quadrupole moment Q of +231 mb (Stone, IAEA, INDC(NDS)-0833, 2021).", "The hyperfine field rests on the calculated magnetic order, leaves out its orbital and dipolar parts, which can be as large, and isn't given as a value. In our tests on two oxides, with parallel spins, it was 0.9 and 2.9 times the measured one.", "The isomer shift is against Ru metal, from the density at the nucleus by a straight line that is fitted to the measured shifts of 11 sites. Four of those are complex ions, which we calculated in salts of our own choice. We haven't compared this nucleus's calculated couplings with measured ones.", "The gradients are those of the magnetic state, whose order, uneven filling of the orbitals or slight distortion can give a site a gradient or an asymmetry that the structure's symmetry forbids.", "The gradient at Ru depends on how its open d shell is filled, which spin–orbit coupling, left out here, can change. In our tests on four salts of Fe with nearly degenerate d orbitals, the splittings were mostly 1.6 to 3 times too large.", "The remaining notes are on the crystal's structure and ground state.", "The magnetic orders were compared without spin–orbit coupling, which is strong on Ru, and can change which is lowest.", "r²SCAN can choose the wrong magnetic order, or give one to a crystal that really has none."], "caution": "The crystal's structure or ground state is in some doubt; see the notes after the results.", "structure": {"cell": {"a": 9.047, "c": 5.819}, "sites": [["Ac", "6c", 0.0803, 0.3602, 0], ["Ru", "2b", "1/3", "2/3", 0.4549], ["B", "2a", 0, 0, 0.3389], ["O", "6c", 0.0383, 0.1678, 0.3452], ["O", "6c", 0.1437, 0.6194, 0.2428], ["O", "6c", 0.2579, 0.4751, 0.6477]], "relaxed_in": "r²SCAN", "starting_structure": "a guess, made by putting other elements into another crystal's structure, and relaxing or resizing it with learned potentials"}, "values": {"sites": {"Ru": {"isomer_shift_mm_per_s": 0.27, "quadrupole_coupling_mm_per_s": -1.16, "Vzz_1e21_V_per_m2": -15.0, "asymmetry": 0.26, "Vzz_axis": "at 62° to its shortest bond (to O)", "contact_hyperfine_field_T": null}}}, "ground_state": {"method": "r²SCAN", "program": "dft", "energy_above_hull_meV_per_atom": 5, "magnetic_order": "antiferromagnetic"}, "notes_on_the_results": {"notes": ["At Ru the calculation gives a contact hyperfine field of size 31.2 T.", "By Löwdin's projections, Ru's d orbitals hold 5.89 electrons, and dxy + dx²−y² − (dxz + dyz)/2 − dz² is −0.23, with z along the axis of Vzz. These counts move charge from anions to cations, so they compare only between sites with like neighbours, and to about 0.03 electron. A positive imbalance makes Vzz more positive, but uneven p orbitals, which aren't counted, often outweigh it.", "The remaining notes are on the crystal's structure and ground state.", "In its magnetic order, a distortion strains the crystal by up to 1.0% and shifts atoms by up to 0.09 Å, which is averaged out in the structure that is given.", "Without a U, the gap in r²SCAN of a compound with moments on an open d shell can be several times too narrow."]}, "run_times": {"this_property": ["r²SCAN single point with electric field gradients (56 atoms, 56 k-points, spin-polarised): 9.2 min on 16 vCPUs (Intel Xeon).", "r²SCAN single point (56 atoms, 56 k-points, spin-polarised): 5.5 min on 16 vCPUs (AMD EPYC).", "Together these used 3.9 vCPU-hours."]}}